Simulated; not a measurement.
{"formula": "PdSe", "space_group": "P4_2/mbc", "property": "relaxed structure and ground state", "method": {"name": "MS2", "program": "VASP 6.6.1", "in_general": "The crystal is relaxed with density functional theory in VASP, a plane-wave PAW code, using MS2, a meta-GGA functional, with spin. DFT starts from a learned potential's guess (PET-MAD or PET-OMat) where that lies near the starting structure, and from the starting structure too where the guess goes far. A few collinear magnetic orders are tried wherever a moment survives, and the relaxation keeps the starting symmetry unless such an order lowers it. All this is at 0 K, for perfectly ordered crystals, without zero-point energy, spin–orbit coupling, a Hubbard U or long-range dispersion forces. VASP gives the energies, forces and stresses, and our own optimiser moves the atoms and the cell, with the stress corrected for the finite cutoff. In our tests, runs on one structure settled in states up to 0.17 eV per atom apart, and volumes were up to 8% too small."}, "values": {"volume_Å3_per_atom": 19.74, "density_g_per_cm3": 7.8, "formation_energy_eV_per_atom": -0.321, "band_gap_eV": 0.48, "least_direct_gap_eV": 0.56, "magnetic_order": "none"}, "structure": {"cell": {"a": 11.604, "c": 7.035}, "sites": [["Pd", "8g", 0.1126, 0.6126, 0.25], ["Pd", "8h", 0.0449, 0.1304, 0], ["Pd", "8h", 0.2315, 0.3569, 0], ["Se", "8g", 0.4032, 0.9032, 0.25], ["Se", "16i", 0.1101, 0.8231, 0.2245]], "relaxed_in": "MS2", "starting_structure": "a measured one from the Crystallography Open Database", "before_relaxation": {"space_group": "P4_2/mbc", "cell": {"a": 11.565, "c": 6.998}, "sites": [["Pd", "8g", 0.1126, 0.6126, 0.25], ["Pd", "8h", 0.0451, 0.1307, 0], ["Pd", "8h", 0.2318, 0.3578, 0], ["Se", "8g", 0.4033, 0.9033, 0.25], ["Se", "16i", 0.1101, 0.823, 0.2248]]}}, "measured": ["Measured at 153 K: a = 11.565 Å and c = 6.998 Å (Zeitschrift für Kristallographie - New Crystal Structures 216, 485, 2001; COD 8101145). The relaxed volume is 1.2% larger. In the measured cell, the relaxed fractional coordinates put every atom within 0.02 Å of its measured place."], "notes_on_the_results": {"notes": ["Relaxed PdSe: space group P4_2/mbc, 48 atoms in the primitive cell, 19.74 Å³ per atom, 7.80 g/cm³", "Neighbours: Pd1 has 4 Se (2 at 2.44 and 2 at 2.45 Å) [PdSe₄ square, angles 81 to 94°]. Pd2 has 4 Se (2 at 2.45 and 2 at 2.48 Å) [PdSe₄ square, angles 80 to 103°]. Pd3 has 4 Se (2 at 2.41 and 2 at 2.45 Å) [PdSe₄ square, angles 80 to 94°]. Se1 has 4 Pd (2 at 2.41 and 2 at 2.44 Å). Se2 has 4 Pd (3 at 2.45 and 1 at 2.48 Å). The shortest Pd–Pd distance is 3.20 Å.", "Formation energy: −0.321 eV per atom, from fcc Pd (space group Fm-3m, ferromagnetic in MS2, unlike the real metal) and trigonal Se (space group P3_121).", "Magnetism: no moments survive from a start with parallel spins.", "Band gap (MS2): 0.48 eV, indirect, from Z to a point near k = (0.47, 0, 0.5). At their nearest, the two edges' k-points lie 0.25 Å⁻¹ apart. The least direct gap is 0.56 eV, at a point near k = (0.42, 0, 0.5). Here k is in the reciprocal axes of the conventional cell."]}, "run_times": {"this_calculation": ["The learned potential PET-MAD, first guess at the structure, which DFT may not use (48 atoms): 14 s on 4 vCPUs (AMD EPYC).", "VASP, MS2 single point, 3 runs (48 atoms): from 21 min (8 k-points, spin-polarised, light settings) to 41 min (32 k-points) on 16 vCPUs (AMD EPYC), summing to 88 min.", "The learned potential PET-OMat, finite-difference Hessian to precondition DFT's relaxation (48 atoms): 13 s on 4 vCPUs (Intel Xeon).", "VASP, MS2 relaxation (48 atoms, 12 k-points, 4 steps): 52 min on 16 vCPUs (AMD EPYC).", "VASP, MS2 single point with band energies (48 atoms, 24 k-points, bands at 72 k-points): 3.1 h on 16 vCPUs (AMD EPYC).", "Together these used 87 vCPU-hours."]}}